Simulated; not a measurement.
{"formula": "RhSb3", "space_group": "Im-3", "property": "the elastic constants, and the bulk, shear and Young's moduli", "method": {"name": "small strains, starting from the crystal as relaxed in AM05", "program": "VASP 6.6.1", "run_in": "AM05", "as_run": ["VASP strained the relaxed crystal, in AM05."], "in_general": "The cell is strained slightly along each independent direction, its atoms are relaxed, and the elastic constants are read from the stresses, in the ground state's own method and magnetic order. The moduli are Hill's means for a dense polycrystal at 0 K. They say how a perfect crystal gives at first, and nothing of when it yields or breaks. Our DFT code, VASP or ABINIT gives the forces and stresses, and our own scripts fit the constants to them. Outside our DFT code they also relax the atoms, and they correct VASP's stress for its cutoff."}, "notes": ["VASP strained the relaxed crystal, in AM05."], "structure": {"cell": {"a": 9.241}, "sites": [["Rh", "8c", 0.25, 0.25, 0.25], ["Sb", "24g", 0, 0.1551, 0.3399]], "relaxed_in": "AM05", "starting_structure": "a measured one from the Crystallography Open Database"}, "values": {"bulk_modulus_in_GPa": 100, "shear_modulus_in_GPa": 56, "Young's_modulus_in_GPa": 142}, "notes_on_the_results": {"notes": ["Elastic constants in GPa (atoms relaxed under strains of about 2%): C₁₁ = 192, C₁₂ = 53.3, C₄₄ = 49.0.", "A polycrystal, by Hill's mean: bulk modulus 99.5 GPa, shear modulus 56.3 GPa, Young's modulus 142 GPa, Poisson's ratio 0.26."]}, "run_times": {"this_calculation": ["The learned potential PET-OMat, finite-difference Hessian to precondition DFT's relaxation, 2 runs (16 atoms): 11 s each on 4 vCPUs (AMD EPYC).", "VASP, AM05 relaxation in a fixed cell for the elastic constants, 2 runs (16 atoms, 7×7×7 k-mesh): 29 min (4 steps) and 34 min (5 steps) on 32 vCPUs (Intel Xeon).", "Together these used 33 vCPU-hours."]}}